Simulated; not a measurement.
{"formula": "NiAuSe2", "space_group": "P6_3/mmc", "property": "altermagnetism and spin splitting", "method": {"name": "r²SCAN", "program": "dft", "known_error": "Its classing of a given order agreed with a second analysis for all 137 antiferromagnets in our tests, and r²SCAN overstated the largest splitting by 40% in the one metal that we set against photoemission (Yang et al., arXiv:2405.12575)."}, "notes": ["The remaining notes are on the crystal's structure and ground state.", "Without a U, r²SCAN can turn an insulating sulfide or selenide with moments into a metal, as r²SCAN did GaV₄S₈ in our tests, though most such metals had no gap in HSE06 either.", "r²SCAN can give a metal moments that are too large, or that the real one lacks, and can choose the wrong order."], "structure": {"cell": {"a": 3.578, "c": 14.746}, "sites": [["Ni", "2a", 0, 0, 0], ["Au", "2c", "1/3", "2/3", 0.25], ["Se", "4f", "1/3", "2/3", 0.086]], "relaxed_in": "r²SCAN", "starting_structure": "a calculated one from the Alexandria database"}, "values": {"is_altermagnet": true, "largest_spin_moment_within_a_sphere_μB": 0.8, "wave_type": "g", "mean_splitting_in_the_top_1_eV_of_filled_states_eV": 0.01, "mean_splitting_in_the_bottom_1_eV_of_empty_states_eV": 0.008, "largest_splitting_in_those_filled_states_eV": 0.067, "largest_spin_polarisation_of_a_current_percent": 0, "is_clearly_below_other_sorts_of_order": false, "best_other_order_less_best_altermagnet_meV_per_magnetic_atom": 3.1}, "ground_state": {"method": "r²SCAN", "program": "dft", "energy_above_hull_meV_per_atom": 20, "magnetic_order": "antiferromagnetic"}, "notes_on_the_results": {"notes": ["In the calculated order, spins are parallel out to 7.16 Å, and opposed in all of the Ni–Ni pairs at 7.37 Å and in all at 8.20 Å. The real crystal's pattern can be another.", "It is an altermagnet, of g-wave type. No translation or inversion takes one spin's atoms to the other's, but a sixfold screw rotation does. So the two spins' bands are split, with a sign that changes across four surfaces through Γ. Of the orders that were searched, the best that isn't an altermagnet lies 23 meV per Ni higher. The two oppose about the same shares of the near pairs of spins, so a list of orders by those shares may show them as one. An order that alternates from cell to cell is no altermagnet. For each of the 3 distinct ways to double the cell, the one that is most like this order was also run, with no atom moved from this order's own relaxed structure. The lowest of those, which alternates across the (001) planes, lies within 4 meV per Ni of it, which is too close to rank. The energy that is given for the best other order counts the lowest of the doubled cells too.", "The splittings leave out spin–orbit coupling, and are between each band and the same band of the other spin at its k-point. A mean splitting is over a mesh of 1,009 k-points that is skewed to keep off the planes where symmetry allows no splitting. The largest splitting found in the top 1 eV of the filled states is 0.067 eV, between −0.61 and −0.54 eV from the Fermi level, at a point near k = (0.2, 0.01, 0.35). Bands are paired in order of energy, which understates a splitting where they cross. By its symmetry, a current is unpolarised in every direction. Here k is in the reciprocal axes of the conventional cell."]}, "run_times": {"this_property": ["r²SCAN single point with band energies (8 atoms, 784 k-points, bands at 504 k-points, spin-polarised): 27 s on 16 vCPUs (AMD EPYC).", "r²SCAN single point, 4 runs (spin-polarised): from 13 s (8 atoms, 576 k-points) to 67 s (16 atoms, 288 k-points) on 16 vCPUs, summing to 2.6 min.", "Together these used 50 vCPU-minutes."]}}